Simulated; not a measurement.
{"formula": "Y6P5Br", "space_group": "C2/m", "property": "relaxed structure and formation energy", "method": {"name": "r²SCAN", "program": "dft", "known_error": "On compounds other than oxides and halides in our tests, it missed measured formation enthalpies by 0.06 eV per atom and volumes by 1.6% on average. Its competing phases and elements may have used any of our builds. Put on one zero, their energies agreed within 0.13 meV per atom in nine of ten, but about one magnetic run in fifty ended in another state."}, "notes": ["A learned potential took the relaxation's first steps, and DFT finished it. No distortion of lower symmetry was looked for, except any that an order of spins or orbitals brings, so the crystal may be unstable against one.", "The hull is built from a list of measured and predicted phases of these elements, in the same method. Most of those were relaxed by a learned potential and then loosely by DFT, which in a few left the potential's cell as it was.", "In our tests the cohesive energies of 22 transition metals missed by 0.4 eV per atom on average, and a compound carries its elements' errors in proportion.", "The states at the Fermi level are averaged over about 0.1 eV.", "A label such as Y1 counts that element's sites, in the structure's order.", "Our list of phases has no other structure of this formula, so none was compared."], "values": {"formation_energy_eV_per_atom": -1.856, "energy_above_hull_meV_per_atom": 0, "cohesive_energy_eV_per_atom": 5.44, "band_gap_eV": 0.0, "states_at_fermi_level_per_eV_per_atom": 0.27, "unenhanced_sommerfeld_coefficient_mJ_per_K2_per_mol_of_atoms": 0.64, "density_g_per_cm3": 4.58, "volume_Å3_per_atom": 23.2, "magnetic_order": "none", "dimensions_of_bonding": 3, "is_polar": false, "nearest_neighbours_Å": {"Y–P": 2.7, "Y–Br": 3.01}, "neighbours": {"Y1": "5 P (1 at 2.70, 2 at 2.82 and 2 at 2.85 Å) and 1 Br at 3.01 Å [YP₅Br octahedron, angles 86 to 93°]", "Y2": "5 P at 2.74 to 2.88 Å and 1 Br at 3.02 Å [YP₅Br octahedron, angles 85 to 94°]", "P1": "6 Y (2 at 2.70 and 4 at 2.87 Å)", "P2": "6 Y (2 at 2.74, 2 at 2.82 and 2 at 2.88 Å)", "P3": "6 Y (2 at 2.83, 2 at 2.84 and 2 at 2.85 Å)", "Br": "6 Y (2 at 3.01 and 4 at 3.02 Å)"}, "shortest_distances_of_other_pairs_Å": {"Y–Y": 3.82}, "lowest_mixture_of_other_formulas": [{"formula": "Y6P5", "space_group": "C2/m", "share_of_atoms": 0.458, "formation_energy_eV_per_atom": -1.709, "structure_is_from": "Alexandria"}, {"formula": "YP", "space_group": "Fm-3m", "share_of_atoms": 0.333, "formation_energy_eV_per_atom": -1.872, "structure_is_from": "the Materials Project"}, {"formula": "Y2PBr2", "space_group": "P-3m1", "share_of_atoms": 0.208, "formation_energy_eV_per_atom": -2.032, "structure_is_by_analogy": true}], "energy_above_that_mixture_meV_per_atom": -25}, "structure": {"cell": {"a": 7, "b": 12.091, "c": 6.979, "beta": 109.51}, "sites": [["Y", "4i", 0.2333, 0, 0.761], ["Y", "8j", 0.2352, 0.1773, 0.2388], ["P", "2a", 0, 0, 0], ["P", "4g", 0, 0.3393, 0], ["P", "4h", 0, 0.1676, 0.5], ["Br", "2d", 0, 0.5, 0.5]], "relaxed_in": "r²SCAN", "before_relaxation": {"source": "a calculated one from the Alexandria database", "space_group": "C2/m", "cell": {"a": 7.007, "b": 12.103, "c": 6.977, "beta": 109.52}, "sites": [["Y", "4i", 0.2329, 0, 0.7605], ["Y", "8j", 0.2351, 0.1773, 0.2387], ["P", "2a", 0, 0, 0], ["P", "4g", 0, 0.3398, 0], ["P", "4h", 0, 0.1676, 0.5], ["Br", "2d", 0, 0.5, 0.5]]}}, "notes_on_the_results": {"notes": ["Through its 5 P and 1 Br, each Y shares edges with 12 Y, and corners with 6 Y (Y–P/Br–Y 172 to 180°).", "The formation energy is relative to hcp Y (ferromagnetic in r²SCAN, unlike the real metal; the moments lower that metal by about 40 meV per Y atom), black P (measured enthalpies usually start from red P or else from white P, which lies higher) and solid Br₂.", "The relaxed crystal is itself among the listed phases, one from Alexandria.", "No lower state came from starting with parallel spins."]}, "run_times": {"relaxation_and_ground_state": ["The learned potential PET-MAD, first guess at the structure, which DFT may not use (12 atoms): 10 s on 4 vCPUs (AMD EPYC).", "r²SCAN single point, 2 runs (12 atoms): 18 s (5×5×5 k-mesh, light settings) and 24 s (36 k-points, spin-polarised) on 4 vCPUs (Intel Xeon).", "r²SCAN single point, 3 runs (12 atoms): from 11 s (5×5×5 k-mesh, spin-polarised, light settings) to 15 s (288 k-points) on 16 vCPUs (Intel Xeon), summing to 39 s.", "r²SCAN relaxation, 2 runs (12 atoms, 4 steps): 12 s (135 k-points) and 27 s (288 k-points) on 16 vCPUs (Intel Xeon).", "r²SCAN single point with band energies (12 atoms, 192 k-points, bands at 230 k-points): 27 s on 16 vCPUs (Intel Xeon).", "Together these used 31 vCPU-minutes."]}}